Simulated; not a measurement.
{"formula": "Sm3CuSnS7", "space_group": "P6_3", "property": "Pockels effect", "method": {"name": "r²SCAN perturbation theory for χ⁽²⁾, the Raman tensors, the Born charges and the vibrations at Γ, in a clamped cell at 0 K and at low optical frequency", "program": "Our DFT code, with our own scripts for combining those by Veithen, Gonze and Ghosez's formula", "known_error": "In our tests on ten bulk crystals with gaps over 1.5 eV in r²SCAN, a main entry was typically 16% from the measured one and 0.6 to 1.3 times it, but three or four times off against films of AlN and GaN, and other entries were rougher."}, "notes": ["r is in Voigt's notation, with x along a and z along c. Symmetry gives the entries that aren't listed, and all change sign in the inverted crystal.", "Each largest value is over all polarisations of the light and directions of the field. The field's sense, which isn't given, is the one that makes r positive, and its parts' signs follow that.", "A field E changes the refractive index n by −n³rE/2.", "Copper's filled 3d levels lie too high in r²SCAN, which often makes the gap far too narrow, so the electrons' response may be several times too large.", "Where a cation has a lone pair, as Pb, Bi and Sn can, r²SCAN can greatly overstate the polar distortion, as it did in PbTiO₃ and Sn₂P₂S₆.", "The tests that give the known error had no compound of Sm.", "The values leave out spin–orbit coupling.", "The remaining notes are on the crystal's structure and ground state.", "Sm is calculated as trivalent, with its 4f electrons held in the core, so their moment and levels are left out. Its PAW file is pslibrary's, regenerated with an added f projector that was set by agreement with VASP.", "Sm's empty 4f level may really lie below the conduction band, and narrow the gap.", "r²SCAN puts Cu's and Ag's filled d levels too high, so such a compound's gap is typically 0.6 to 1.1 eV too narrow, and can close.", "The ground state's values with spin–orbit coupling are our DFT code's without it, plus the changes that VASP finds in r²SCAN, since our DFT code can't add it with our PAW files that hold 4f electrons in the core."], "values": {"largest_r_pm_per_V": 1.81, "largest_n3r_pm_per_V": 33.1, "largest_n3r_over_the_permittivity_along_the_field_pm_per_V": 2.25, "of_the_largest_r": {"light_polarised": "along c", "field": "along c", "electrons_part_pm_per_V": 0.48, "ions_part_pm_per_V": 1.33, "clamped_permittivity_along_the_field": 14.7, "vibrations_that_give_most": [{"frequency_cm-1": 210, "part_pm_per_V": -0.46, "kinetic_energy": "87% on S and 11% on Sn"}, {"frequency_cm-1": 152, "part_pm_per_V": 0.45, "kinetic_energy": "92% on Sm"}, {"frequency_cm-1": 119, "part_pm_per_V": 0.43, "kinetic_energy": "49% on Sn, 26% on Sm and 25% on S"}]}, "r_pm_per_V": {"r33": 1.81, "r13": -0.73, "r51": -0.65, "r41": -0.08}, "electrons_parts_pm_per_V": {"r33": 0.48, "r13": 0.17, "r51": 0.18, "r41": 0.0}, "ions_parts_pm_per_V": {"r33": 1.33, "r13": -0.9, "r51": -0.83, "r41": -0.08}, "refractive_indices_for_light_polarised": {"across c": 2.675, "along c": 2.634}}, "structure": {"cell": {"a": 9.921, "c": 6.256}, "sites": [["Sm", "6c", 0.1484, 0.3596, 0], ["Cu", "2a", 0, 0, 0.0981], ["Sn", "2b", "1/3", "2/3", 0.4317], ["S", "2b", "1/3", "2/3", 0.8114], ["S", "6c", 0.0851, 0.5645, 0.2585], ["S", "6c", 0.1103, 0.2574, 0.5715]], "relaxed_in": "r²SCAN", "starting_structure": "a calculated one from the Materials Project"}, "ground_state": {"method": "r²SCAN", "program": "our DFT code", "energy_above_hull_meV_per_atom": 0, "magnetic_order_without_4f_moments": "none"}, "notes_on_the_results": {"notes": ["The electrons' response keeps r²SCAN's own gap, which is about 2.0 eV on its k-mesh, though a mesh can miss the band edges. The cell is clamped, as above its acoustic resonances, so the part that a piezoelectric strain adds is left out.", "The product n³r is largest for about the same light and field as r.", "The ratio of n³r to the clamped permittivity along the field is largest for about the same light and field as r."]}, "run_times": {"this_property": ["Our DFT code, r²SCAN DFPT Raman tensors and χ⁽²⁾ with their ground state (24 atoms, 36 k-points, 288-point k-mesh for the field's response in a reduced basis): 62 min on 32 vCPUs (AMD EPYC).", "Our DFT code, r²SCAN DFPT Γ-point phonons, permittivity and Born charges with their ground state (24 atoms, 45 k-points, 288-point k-mesh for the field's response in a reduced basis): 22 min on 16 vCPUs (AMD EPYC).", "Together these used 39 vCPU-hours."]}}